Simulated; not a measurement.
{"formula": "Ga2SiF6", "space_group": "Pnnm", "property": "Bader charges", "method": {"name": "r²SCAN, with Bader's analysis of the density", "program": "our DFT code", "known_error": "In our tests on over 100 crystals, our DFT code's and VASP's mean charges of an element differed by 0.01 e in the median, and by about 0.3 e at most, in perchlorates, where our DFT code's match a calculation with all the electrons."}, "notes": ["A Bader charge is not an oxidation state: in a salt it's usually smaller, and in an alloy it also counts how the atoms share the space.", "Our own script averages the atoms' charges, and gives any maximum of the density on a bond between two like atoms of a non-metal or metalloid to those atoms.", "The remaining notes are on the crystal's structure and ground state.", "The gap of a halide in r²SCAN is typically 25 to 35% too narrow, by our tests."], "values": {"mean_charges_e": {"Ga": 0.9, "Si": 3.41, "F": -0.87}, "mean_basin_volumes_Å3": {"Ga": 25.4, "Si": 2.3, "F": 14.7}}, "structure": {"cell": {"a": 7.27, "b": 7.873, "c": 5.353}, "sites": [["Ga", "4g", 0.4263, 0.2182, 0], ["Si", "2a", 0, 0, 0], ["F", "4g", 0.1108, 0.1902, 0], ["F", "8h", 0.1457, 0.9284, 0.2245]], "relaxed_in": "r²SCAN", "starting_structure": "a calculated one from the Alexandria database"}, "ground_state": {"method": "r²SCAN", "program": "our DFT code", "energy_above_hull_meV_per_atom": 104, "magnetic_order": "none"}, "notes_on_the_results": {"notes": ["The basins leave out 8% of the cell, where the density is under 0.001 electrons per bohr³.", "The remaining notes are on the crystal's structure and ground state.", "The crystal's relaxation began in space group P2_1/c with 18 atoms in the primitive cell, and ended within 0.03 Å of the higher symmetry of space group Pnnm."]}, "run_times": {"this_property": ["Our DFT code, r²SCAN single point with Bader charges (18 atoms, 128 k-points): 13 s on 16 vCPUs (AMD EPYC)."]}}